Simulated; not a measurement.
{"material": "amorphous SiO₂/largely crystalline HfO₂ with an oxide layer of 75% W and 25% Pb", "family": "dipole layers between amorphous silica and largely crystalline hafnia", "design": {"dopant": "Pb", "codopant": "W", "share": 75}, "added_cations_1e14_per_cm2": {"Pb": 1.81, "W": 5.44}, "method": "Learned potentials made this structure. NEP89 quenched the two films, and PET-MAD relaxed them, and then, with every mass set to 25 u, melted the middle of the stack at 5000 K, held it at 3200 K for 4.5 ps, cooled it to 1400 K in 9 ps and then to 100 K, and relaxed it. r²SCAN at 500 eV (PAW, Γ point, dipole correction) then relaxed it for up to 12 steps, towards 0.12 eV/Å. Atoms tagged 0 stayed where the potentials put them, and those tagged 2 moved as one body. The undoped stacks' and crystalline oxides' values were calculated beforehand in the DFT code, with the same PAW files. A threshold shift is the vacuum step of a blank, which is the same stack with a layer of HfO₂, less this stack's.", "check_against_measurements": "This method missed its check: for six elements, differences between mean shifts were 0.32 V off, where 0.25 was allowed and predicting no change gives 0.44. That supports a large change's direction, and not its size. The other quantities are unchecked. No measured shift was compared for Pb. No measured shift was compared for W.", "limits": "There is no silicon channel, gate metal or fixed charge, and the layer was put at the interface by hand. The potentials have no explicit long-range electrostatics. PET-MAD's energies favour large dipoles more than r²SCAN's do, so it probably exaggerates differences between layers. The slab's free faces can set its gap. The melt's height is fixed by an assumed volume for each oxide, which the added thickness mostly repeats.", "note": "This is one small glass. Its step scatters from glass to glass by 0.6 to 1.2 V, depending on the layer, so only the mean of many is a prediction. A state's shares are as the DFT code divides it among the atoms, and another division would give other shares.", "zero_of_the_shifts": "The blank only adds HfO₂ to HfO₂, which should shift nothing, yet its vacuum step lies 0.26 ± 0.05 V from that of the stack with no layer, for an unknown cause. So the zero of these shifts is unsure by about that much, and those from the blank were mostly more negative than the measured ones.", "threshold_shift_of_all_cells_V": {"mean": -0.523, "standard_error": 0.065, "cells": 128, "mean_from_the_stack_with_no_layer": -0.258}, "r2SCAN": {"vacuum_step_hafnia_less_silica_eV": -1.135, "slab_gap_eV": 2.947, "highest_filled_state_shares": {"O": 0.95, "Si": 0.0, "Hf": 0.05, "W": 0.0, "Pb": 0.0}, "lowest_empty_state_shares": {"O": 0.39, "Si": 0.0, "Hf": 0.06, "W": 0.55, "Pb": 0.0}, "threshold_shift_V": -0.77, "largest_force_left_eV_per_angstrom": 0.648, "dopants": {"Pb": {"effective_coordination_number": 2.22, "oxygen_bond_angstrom": 2.264, "share_of_its_oxygens_on_Si": 1.0, "share_of_its_oxygens_on_Hf": 0.2}, "W": {"effective_coordination_number": 4.68, "oxygen_bond_angstrom": 1.843, "share_of_its_oxygens_on_Si": 0.07, "share_of_its_oxygens_on_Hf": 0.71}}, "Si_O_Si_bridges": 44, "oxygens_on_one_Si": 8, "O_O_bonds": 0}, "structure_from_the_learned_potentials": {"cell_angstrom": [10.5, 10.5, 31.0], "elements": "O O O O O Si O Si O O O O Si O Si O Si O Si O O O O Si O Si Si Si O Si O O O Si O Si Si O Si Si O O Si O O Si O Si O O O O O O O Si Si O O O O Si O O O O O O Si O O Si O Hf O O O O Hf Hf O O Hf O O Hf O O Hf O Hf O O O O O Hf O Hf O O O O O O O Hf O O O Hf Hf Hf O O Hf O Hf Hf O O O Hf Hf Hf O O O O O O Hf Hf Hf O O Hf O O O O O O Hf O O O O W O O O O Pb O W O W O W O O O Pb O O W O O O O W", "tags": "0001011101010110011000000001011011100000001011011100110001011111101111011222212112112211212122221211222212212112211212122211112221121112111112121111111111111111111111111111", "positions_angstrom": [[1.98, 3.914, 8.153], [7.871, 2.614, 8.271], [5.545, 5.747, 6.775], [5.407, 8.296, 10.659], [4.013, 0.08, 6.195], [1.039, 1.459, 12.139], [1.604, 2.993, 11.988], [0.901, 4.427, 11.882], [9.98, 6.447, 5.393], [3.84, 2.077, 16.628], [4.756, 4.007, 8.543], [7.229, 10.475, 12.063], [0.583, 4.335, 8.883], [7.476, 9.526, 9.696], [4.15, 8.789, 11.539], [0.914, 9.46, 9.133], [7.845, 2.907, 6.656], [9.936, 1.707, 12.478], [2.078, 10.418, 9.71], [8.814, 4.104, 6.135], [8.344, 1.584, 5.821], [6.611, 7.559, 8.452], [1.002, 4.284, 5.739], [5.262, 9.753, 6.811], [1.362, 9.98, 6.619], [8.335, 0.04, 6.343], [10.143, 5.045, 6.234], [7.155, 8.435, 15.622], [5.351, 8.254, 6.188], [6.76, 2.252, 14.604], [6.688, 8.723, 14.056], [2.798, 0.661, 8.447], [9.947, 4.344, 12.637], [8.347, 10.14, 10.919], [1.481, 0.332, 13.168], [9.176, 7.733, 6.032], [5.084, 4.227, 6.973], [10.095, 8.07, 7.328], [2.203, 3.553, 6.565], [0.196, 9.522, 7.684], [6.27, 3.27, 6.405], [4.989, 9.603, 8.398], [6.205, 10.049, 13.237], [9.394, 0.018, 7.598], [8.908, 0.96, 10.16], [4.828, 4.978, 9.856], [2.123, 1.965, 6.26], [3.289, 5.958, 11.553], [9.5, 9.261, 11.572], [3.505, 6.0, 9.903], [6.756, 10.362, 6.682], [8.835, 9.25, 5.414], [3.623, 7.396, 12.212], [4.707, 9.766, 12.674], [10.26, 2.956, 9.055], [2.582, 0.539, 6.847], [6.294, 7.138, 6.905], [3.049, 9.495, 10.619], [7.734, 7.048, 6.224], [4.44, 4.721, 11.607], [8.34, 3.285, 10.925], [9.004, 3.005, 12.416], [2.381, 3.246, 14.397], [1.956, 5.556, 12.374], [1.346, 0.99, 10.626], [10.331, 5.324, 7.836], [6.343, 5.39, 10.1], [0.694, 4.96, 10.35], [8.819, 2.431, 9.565], [7.773, 2.862, 13.445], [3.7, 4.014, 6.157], [6.112, 8.806, 9.309], [3.144, 2.751, 19.68], [1.897, 7.459, 24.079], [5.394, 0.776, 25.607], [0.146, 1.09, 23.78], [5.394, 3.584, 25.545], [1.966, 5.069, 21.553], [8.898, 2.209, 24.074], [3.55, 3.949, 21.41], [1.952, 2.512, 21.945], [1.894, 0.777, 25.602], [7.273, 0.596, 17.584], [3.811, 0.32, 20.123], [5.398, 8.837, 25.553], [5.398, 7.46, 24.083], [1.855, 7.798, 21.967], [6.185, 4.418, 17.466], [3.648, 10.125, 25.178], [6.648, 6.982, 16.204], [0.148, 10.127, 25.176], [9.086, 4.345, 17.388], [3.646, 1.091, 23.787], [8.897, 6.024, 25.604], [5.392, 6.023, 25.606], [7.151, 8.868, 23.602], [0.271, 4.097, 21.493], [0.146, 6.343, 23.785], [4.35, 3.533, 18.214], [5.072, 2.355, 21.759], [1.895, 6.023, 25.6], [3.646, 6.344, 23.784], [1.893, 3.584, 25.539], [7.146, 6.344, 23.791], [2.023, 9.156, 19.785], [3.64, 3.613, 23.589], [0.144, 4.873, 25.169], [5.494, 10.26, 21.806], [0.146, 8.864, 23.598], [5.412, 4.96, 21.873], [7.218, 3.955, 21.544], [3.643, 4.873, 25.171], [5.395, 2.209, 24.078], [0.251, 2.574, 20.087], [8.481, 6.689, 18.013], [7.148, 10.126, 25.183], [9.144, 2.571, 21.93], [1.895, 2.208, 24.071], [9.729, 8.286, 17.46], [1.9, 8.835, 25.548], [8.895, 3.585, 25.543], [0.142, 3.614, 23.586], [0.299, 8.983, 21.304], [7.162, 9.08, 21.472], [1.906, 1.181, 20.388], [8.755, 10.393, 21.428], [7.145, 3.618, 23.592], [7.147, 1.094, 23.793], [8.898, 8.836, 25.556], [10.072, 8.005, 19.609], [8.875, 10.014, 17.773], [7.145, 4.874, 25.175], [5.467, 6.423, 20.411], [3.468, 8.992, 21.442], [7.05, 7.699, 20.048], [8.901, 0.778, 25.604], [8.773, 6.513, 20.171], [10.336, 5.169, 19.64], [5.37, 7.736, 21.99], [7.804, 4.911, 15.175], [1.88, 10.37, 21.902], [3.655, 8.867, 23.597], [8.924, 7.799, 21.899], [8.898, 7.463, 24.084], [0.109, 0.215, 19.994], [5.469, 3.305, 14.475], [0.178, 6.318, 16.564], [4.298, 4.933, 19.615], [7.539, 5.385, 16.809], [6.703, 10.347, 19.645], [3.836, 8.121, 17.318], [3.769, 4.673, 16.483], [3.923, 7.653, 19.907], [0.22, 9.011, 13.359], [7.212, 2.05, 20.785], [3.796, 3.303, 15.346], [5.582, 1.907, 18.687], [0.302, 5.029, 17.777], [7.126, 5.168, 19.944], [9.195, 1.442, 20.37], [8.936, 5.084, 21.741], [1.914, 6.222, 18.428], [6.526, 9.636, 16.506], [6.721, 5.32, 12.242], [6.073, 0.875, 14.123], [8.783, 8.377, 15.633], [5.498, 1.073, 20.412], [1.362, 3.73, 17.378], [1.19, 8.675, 17.33], [7.341, 1.967, 16.062], [8.57, 1.845, 18.779], [2.514, 7.918, 18.379]]}, "structure_after_r2SCAN": {"cell_angstrom": [10.5, 10.5, 31.0], "elements": "O O O O O Si O Si O O O O Si O Si O Si O Si O O O O Si O Si Si Si O Si O O O Si O Si Si O Si Si O O Si O O Si O Si O O O O O O O Si Si O O O O Si O O O O O O Si O O Si O Hf O O O O Hf Hf O O Hf O O Hf O O Hf O Hf O O O O O Hf O Hf O O O O O O O Hf O O O Hf Hf Hf O O Hf O Hf Hf O O O Hf Hf Hf O O O O O O Hf Hf Hf O O Hf O O O O O O Hf O O O O W O O O O Pb O W O W O W O O O Pb O O W O O O O W", "tags": "0001011101010110011000000001011011100000001011011100110001011111101111011222212112112211212122221211222212212112211212122211112221121112111112121111111111111111111111111111", "positions_angstrom": [[1.98, 3.914, 8.153], [7.871, 2.614, 8.271], [5.545, 5.747, 6.775], [5.467, 8.44, 10.706], [4.013, 0.08, 6.195], [0.943, 1.58, 12.181], [1.634, 3.088, 12.154], [1.006, 4.55, 11.88], [9.98, 6.447, 5.393], [4.086, 3.465, 16.756], [4.756, 4.007, 8.543], [7.048, 10.928, 11.892], [0.583, 4.335, 8.883], [7.481, 9.598, 9.676], [4.21, 8.97, 11.59], [0.914, 9.46, 9.133], [7.845, 2.907, 6.656], [9.846, 1.983, 12.455], [2.045, 10.476, 9.74], [8.814, 4.104, 6.135], [8.344, 1.584, 5.821], [6.611, 7.559, 8.452], [1.002, 4.284, 5.739], [5.262, 9.753, 6.811], [1.362, 9.98, 6.619], [8.335, 0.04, 6.343], [10.143, 5.045, 6.234], [7.552, 9.66, 15.719], [5.351, 8.254, 6.188], [6.65, 2.982, 14.361], [6.851, 9.635, 14.248], [2.798, 0.661, 8.447], [10.016, 4.609, 12.552], [8.228, 10.305, 10.94], [1.276, 0.463, 13.248], [9.176, 7.733, 6.032], [5.084, 4.227, 6.973], [10.095, 8.07, 7.328], [2.203, 3.553, 6.565], [0.196, 9.522, 7.684], [6.27, 3.27, 6.405], [4.989, 9.603, 8.398], [6.153, 10.65, 13.2], [9.394, 0.018, 7.598], [8.934, 1.029, 10.16], [4.866, 5.062, 9.797], [2.123, 1.965, 6.26], [3.38, 6.134, 11.461], [9.196, 9.368, 11.769], [3.601, 6.177, 9.81], [6.756, 10.362, 6.682], [8.835, 9.25, 5.414], [3.745, 7.528, 12.212], [4.736, 9.992, 12.717], [10.26, 2.956, 9.055], [2.582, 0.539, 6.847], [6.294, 7.138, 6.905], [3.066, 9.61, 10.666], [7.734, 7.048, 6.224], [4.512, 4.883, 11.518], [8.384, 3.474, 10.794], [9.013, 3.339, 12.297], [2.446, 4.463, 14.543], [2.034, 5.741, 12.238], [1.324, 1.064, 10.673], [10.331, 5.324, 7.836], [6.396, 5.467, 9.958], [0.784, 4.958, 10.321], [8.819, 2.486, 9.553], [7.713, 3.525, 13.234], [3.7, 4.014, 6.157], [6.137, 8.843, 9.296], [3.842, 4.481, 19.514], [2.579, 9.295, 23.855], [6.077, 2.612, 25.382], [0.829, 2.925, 23.556], [6.076, 5.419, 25.32], [2.651, 6.845, 21.328], [9.58, 4.045, 23.85], [4.231, 5.747, 21.174], [2.601, 4.303, 21.715], [2.577, 2.612, 25.378], [7.792, 1.996, 17.456], [4.502, 2.073, 20.103], [6.08, 10.672, 25.328], [6.08, 9.296, 23.859], [2.502, 9.589, 21.719], [6.968, 5.658, 17.331], [4.33, 11.96, 24.954], [7.174, 8.272, 16.503], [0.83, 11.962, 24.952], [9.895, 5.866, 17.289], [4.328, 2.926, 23.562], [9.579, 7.859, 25.38], [6.074, 7.858, 25.382], [7.833, 10.704, 23.377], [0.956, 5.851, 21.276], [0.828, 8.178, 23.56], [5.053, 5.148, 18.0], [5.816, 4.229, 21.567], [2.577, 7.858, 25.376], [4.328, 8.179, 23.56], [2.575, 5.419, 25.315], [7.828, 8.18, 23.567], [2.714, 10.986, 19.512], [4.322, 5.448, 23.365], [0.826, 6.708, 24.944], [6.334, 12.146, 21.723], [0.828, 10.699, 23.374], [6.087, 6.814, 21.62], [7.882, 5.73, 21.314], [4.325, 6.709, 24.946], [6.077, 4.044, 23.853], [0.877, 4.338, 19.823], [9.326, 8.208, 17.847], [7.83, 11.962, 24.958], [9.796, 4.361, 21.686], [2.577, 4.044, 23.846], [10.389, 9.906, 17.234], [2.582, 10.67, 25.324], [9.577, 5.42, 25.319], [0.824, 5.45, 23.362], [0.936, 10.792, 21.066], [7.859, 10.803, 21.25], [2.577, 2.928, 20.168], [9.458, 12.169, 21.184], [7.827, 5.453, 23.367], [7.829, 2.93, 23.568], [9.58, 10.671, 25.332], [10.732, 9.771, 19.355], [9.519, 11.618, 17.375], [7.827, 6.709, 24.951], [6.142, 8.194, 20.12], [4.102, 10.723, 21.217], [7.763, 9.414, 19.807], [9.583, 2.613, 25.379], [9.479, 8.236, 19.959], [11.086, 6.928, 19.468], [6.049, 9.578, 21.712], [8.488, 6.44, 15.105], [2.498, 12.136, 21.682], [4.337, 10.702, 23.372], [9.617, 9.597, 21.673], [9.58, 9.298, 23.86], [0.785, 1.976, 19.724], [5.421, 4.082, 14.205], [0.88, 7.95, 16.272], [5.038, 6.633, 19.314], [8.277, 6.752, 16.776], [7.34, 11.993, 19.51], [4.467, 9.93, 17.057], [4.475, 6.032, 16.155], [4.561, 9.391, 19.67], [0.11, 9.063, 13.462], [7.904, 3.828, 20.503], [3.968, 4.497, 15.326], [6.178, 3.444, 18.511], [1.046, 6.773, 17.602], [7.825, 6.892, 19.675], [9.858, 3.203, 20.104], [9.601, 6.861, 21.53], [2.588, 7.995, 18.191], [7.045, 10.888, 16.617], [6.809, 5.801, 12.017], [5.971, 1.584, 13.926], [9.184, 9.678, 15.486], [6.203, 2.835, 20.313], [2.121, 5.471, 17.258], [1.822, 10.37, 17.061], [7.34, 3.025, 15.792], [9.195, 3.376, 18.489], [3.167, 9.716, 18.135]]}, "run_times": ["melt and quench of 2 cells with the learned potential PET-MAD, 64 runs (172 atoms): 2,232 to 5,396 s each on 4 vCPUs (AMD EPYC, Intel Xeon).", "r²SCAN relaxation, 128 runs (172 atoms): 120 to 1,000 s each on 16 vCPUs (AMD EPYC, Intel Xeon).", "HSE06 single point, 4 runs (172 atoms): 479 to 562 s each on 16 vCPUs (AMD EPYC)."]}